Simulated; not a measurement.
{"formula": "BaTe3", "space_group": "Pmm2", "property": "plasma frequency and Fermi velocity", "method": {"name": "r²SCAN+rVV10", "program": "The DFT code and BoltzTraP2 26.3.1", "known_error": "In our tests on 28 metals, its plasma frequencies missed the measured ones by 13% in the median and were mostly too high, most of all in the magnets Fe and FeSn, at 1.7 and 2.6 times the measured."}, "notes": ["BoltzTraP2 interpolated the bands from 11445 irreducible k-points. The sums over the Fermi surface are at 300 K, without spin–orbit coupling. The plasma frequency is Drude's, unscreened. All electrons are taken to have one mean free path λ, which isn't calculated. Correlations that make electrons heavier are left out."], "structure": {"cell": {"a": 5.702, "b": 5.824, "c": 4.482}, "sites": [["Ba", "1a", 0, 0, 0], ["Te", "1b", 0, 0.5, 0.4891], ["Te", "1c", 0.5, 0, 0.5086], ["Te", "1d", 0.5, 0.5, 0.6754]], "relaxed_in": "r²SCAN+rVV10", "starting_structure": "a calculated one from the Alexandria database"}, "values": {"plasma_frequency_eV": 3.02, "rms_fermi_velocity_1e5_m_per_s": 8.32, "resistivity_times_mean_free_path_1e-16_ohm_m2": 50.2, "lowest_plasma_frequency_eV": 0.25, "highest_plasma_frequency_eV": 3.97, "resistivity_times_mean_free_path_along_best_axis_1e-16_ohm_m2": 31.1, "resistivity_times_mean_free_path_along_worst_axis_1e-16_ohm_m2": null}, "ground_state": {"method": "r²SCAN+rVV10", "program": "dft", "energy_above_hull_meV_per_atom": 66, "magnetic_order": "none"}, "notes_on_the_results": {"notes": ["The plasma frequency is 3.97 eV along a, 3.39 along b and 0.25 along c, with a root mean square of 3.02. On their own k-mesh, these sums have 0.19 states per eV and atom at the Fermi level.", "The resistivity times λ is 31.1 × 10⁻¹⁶ Ω m² along a, 36.6 along b and 4400 along c, with a harmonic mean of 50.2. A product of over 999 isn't given as a value, since it is only rough, and the k-mesh's noise can make it far too low.", "The remaining notes are on the crystal's structure and ground state.", "The crystal lies 66 meV per atom above another structure of this formula, one from the Materials Project in space group P-42_1m."]}, "run_times": {"this_property": ["r²SCAN+rVV10 single point with band energies (4 atoms, 300 k-points, bands at 96 k-points): 30 s on 4 vCPUs (Intel Xeon).", "r²SCAN+rVV10 single point with band energies, 14 runs (4 atoms, 300 k-points): from 6 s (bands at 320 k-points) to 61 s (bands at 2,861 k-points) on 16 vCPUs, summing to 4.7 min.", "BoltzTraP2, band interpolation and Boltzmann transport, 4 runs (4 atoms): from 4 s (2 bands, 96 irreducible k-points) to 15 s (4 bands, 1,584 irreducible k-points) on 4 vCPUs (AMD EPYC), summing to 32 s.", "BoltzTraP2, band interpolation and Boltzmann transport, 2 runs (4 atoms, 4 bands): 54 s (4,140 irreducible k-points) and 15 min (11,445 irreducible k-points) on 32 vCPUs.", "Together these used 9.6 vCPU-hours."]}}